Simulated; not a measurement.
{"formula": "NbMoB3", "space_group": "Cmcm", "property": "electric field gradients and quadrupole couplings", "method": {"name": "r²SCAN", "program": "dft", "known_error": "In our tests on 74 crystals, 83 quadrupole couplings of various elements lay typically 10% from the measured ones, and within 25% four times in five, though small ones can be far off."}, "notes": ["The gradients are for atoms at rest. Vzz is the tensor's principal value of largest size. A coupling is the size of eQVzz/h, for the isotope's tabulated quadrupole moment Q (Stone, IAEA, INDC(NDS)-0833, 2021). A site's number counts its element's sites in the structure's order."], "caution": "Some of these results are doubtful; see the notes after them.", "structure": {"cell": {"a": 3.243, "b": 19.226, "c": 3.099}, "sites": [["Nb", "4c", 0, 0.0711, 0.25], ["Mo", "4c", 0, 0.7983, 0.25], ["B", "4c", 0, 0.3819, 0.25], ["B", "4c", 0, 0.4768, 0.25], ["B", "4c", 0, 0.6695, 0.25]], "relaxed_in": "r²SCAN", "starting_structure": "a calculated one from the Alexandria database"}, "values": {"sites": {"Nb": {"Vzz_1e21_V_per_m2": 4.02, "asymmetry": 0.13, "isotope": "93Nb", "quadrupole_coupling_size_MHz": 31.1, "highest_NQR_line_MHz": 5.17}, "Mo": {"Vzz_1e21_V_per_m2": 4.16, "asymmetry": 0.74, "isotope": "95Mo", "quadrupole_coupling_size_MHz": 2.21, "highest_NQR_line_MHz": 0.612}, "B1": {"Vzz_1e21_V_per_m2": -0.3, "asymmetry": 0.33, "Vzz_axis": "along a", "isotope": "11B", "quadrupole_coupling_size_MHz": 0.291, "highest_NQR_line_MHz": 0.148}, "B2": {"Vzz_1e21_V_per_m2": 0.08, "asymmetry": 0.11, "Vzz_axis": "along b (towards a neighbouring B)", "isotope": "11B", "quadrupole_coupling_size_MHz": 0.08, "highest_NQR_line_MHz": 0.04}, "B3": {"Vzz_1e21_V_per_m2": -0.25, "asymmetry": 0.75, "Vzz_axis": "along a", "isotope": "11B", "quadrupole_coupling_size_MHz": 0.241, "highest_NQR_line_MHz": 0.131}}}, "ground_state": {"method": "r²SCAN", "program": "dft", "energy_above_hull_meV_per_atom": 0, "magnetic_order": "none"}, "notes_on_the_results": {"notes": ["By Löwdin's projections, B1's p orbital along the axis of Vzz holds 0.92 electrons, and the two across it 0.83 each on average; B2's p orbital along the axis of Vzz holds 0.84 electrons, and the two across it 0.88 each on average; B3's p orbital along the axis of Vzz holds 0.90 electrons, and the two across it 0.84 each on average. These counts move charge from anions to cations, so they compare only between sites with like neighbours, and to about 0.03 electron. In our tests an imbalance of under 0.2 electron followed the gradient poorly.", "At Nb and Mo, a coarser mesh of k-points may change the gradient by up to a quarter, or by 0.04 × 10²¹ V/m² where it is small."]}, "run_times": {"this_property": ["r²SCAN single point with electric field gradients, 2 runs (10 atoms): 11 s (1,920 k-points) and 12 s (3,888 k-points) on 16 vCPUs (AMD EPYC).", "r²SCAN single point (10 atoms, 900 k-points): 21 s on 4 vCPUs (AMD EPYC).", "Together these used 7.5 vCPU-minutes."]}}